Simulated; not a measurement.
{"formula": "TbCo4B4", "space_group": "P4_2/nmc", "property": "orbital make-up of the electronic states", "method": {"name": "r²SCAN, with Löwdin's projections of the states", "program": "our DFT code", "known_error": "In our tests on 61 crystals, our DFT code and VASP agreed within 0.05 eV on a centre and 1 point on a share nine times in ten, but another choice of orbitals often changes a share by 10 to 60% of itself, and typically moves a centre by 0.1 eV, or by 0.3 for an early metal's d and 0.7 for a metal's p."}, "notes": ["Our DFT code projects the states on free atoms' orbitals, made orthogonal by Löwdin's method, and our own script averages over energy, so counts and shares are approximate.", "A shell's centre is the mean energy of the middle 80% of its filled states, over all its element's atoms, and its marks are the means around their 10% and 90% points. Its count includes its share of the bonds, so a formally empty shell has one too.", "Energies are from the Fermi level, and states are counted down to −12 eV, or −17 for Tb 5d and B 2p. A shell may have gaps between its marks, so its centre is a mean and needn't be a level. Weight in a distant band can pull a mark far out, and the centre too.", "Densities of states are of both spins, and are converged to about 5%, except beside narrow peaks and in dips. Those at the Fermi level are averaged over about 0.1 eV, so beside a steep edge they take in its tail.", "The rest of the states lies in shells that aren't named, such as most elements' outer s, or in no orbital, as between the atoms. Most metals' empty p shells aren't projected on, so their neighbours' counts and shares take in part of that weight.", "The d shell of Tb is wide enough to take in part of the neighbours' states, so its weight in the filled states and at the Fermi level can be too high.", "The remaining notes are on the crystal's structure and ground state.", "A real form can lie above another if it is made at high pressure or temperature. DFT can also misrank two forms, as r²SCAN puts rutile above anatase, and hcp Co above bcc.", "Tb is calculated as trivalent, with its 4f electrons held in the core, so their moment and levels are left out. Its PAW file is pslibrary's, regenerated with an added f projector that was set by agreement with VASP.", "r²SCAN puts the magnetic metals Cr, Fe and Co too low in energy beside many of their compounds, so one that has been made can seem unstable, most of all where that element is among its competing phases.", "r²SCAN can give a metal moments that are too large, or that the real one lacks, and can choose the wrong order."], "caution": "The crystal's structure or ground state is in some doubt; see the notes after the results.", "structure": {"origin_choice": 2, "cell": {"a": 4.998, "c": 6.935}, "sites": [["Tb", "2a", 0.75, 0.25, 0.75], ["Co", "8g", 0.25, 0.5045, 0.6158], ["B", "8g", 0.25, 0.0745, 0.9097]], "relaxed_in": "r²SCAN", "starting_structure": "a calculated one from the Materials Project"}, "values": {"filled_shells": {"Tb 5d": {"electrons_per_atom": 2.3, "centre_eV": -3.8, "lower_mark_eV": -9.2, "upper_mark_eV": -0.7}, "Co 3d": {"electrons_per_atom": 7.8, "centre_eV": -2.41, "lower_mark_eV": -4.9, "upper_mark_eV": -0.8}, "B 2p": {"electrons_per_atom": 2.6, "centre_eV": -4.5, "lower_mark_eV": -8.1, "upper_mark_eV": -1.7}}, "states_at_the_fermi_level_per_eV_per_atom": 0.38, "mean_states_per_eV_per_atom_in_ranges_from_the_fermi_level": {"−1.5 to 0 eV": 0.83, "−0.3 to 0 eV": 0.41, "0 to 0.3 eV": 0.32, "0 to 1.5 eV": 0.48}, "shares_at_the_fermi_level_percent": {"Co 3d": 65, "B 2p": 20, "Tb 5d": 8, "the rest": 7}, "states_at_the_fermi_level_per_eV_per_atom_of_its_element": {"Tb 5d": 0.29, "Co 3d": 0.55, "B 2p": 0.17}}, "ground_state": {"method": "r²SCAN", "program": "our DFT code", "energy_above_hull_meV_per_atom": 16, "magnetic_order_without_4f_moments": "antiferromagnetic", "kind_of_order_is_decided_in_this_method": false}, "notes_on_the_results": {"notes": ["Within 1.5 eV of the Fermi level the density of states, per eV and atom and averaged over about 0.1 eV, is highest (1.46) at −1.40 eV. It stays above half of that from −2.73 to −0.73 eV, which reaches beyond those 1.5 eV. Within 1.5 eV of the Fermi level it is lowest (0.26) at +0.25 eV.", "The remaining notes are on the crystal's structure and ground state.", "The crystal lies 16 meV per atom above another structure of this formula, one built by analogy with a form of SmCo₄B₄, in space group P4_2/n.", "The magnetic order is undecided, since the lowest states are too close to rank with confidence.", "In its magnetic order, a distortion strains the crystal by up to 0.4% and shifts atoms by up to 0.04 Å, which is averaged out in the structure that is given."]}, "run_times": {"this_property": ["Our DFT code, r²SCAN single point with density of states (36 atoms, 175 k-points, 832-point k-mesh for the density of states, spin-polarised): 4.3 min on 16 vCPUs (AMD EPYC)."]}}